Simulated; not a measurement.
{"step": "CH3C* → CH3* + C*", "face": "W(110)", "about": "Part of a network of reactions for the thermal atomic layer deposition of W on itself. The slab was cut from the crystal at rev-vdW-DF2's lattice (a = 3.172 Å), and is 6.7 Å thick, with its lowest 50% of atoms held. In rev-vdW-DF2's tests of this slab with Cl, CO and an adatom, a finer k-mesh than the energies' moved an energy of adsorption by up to 0.04 eV (2.1%), a wider cell (where the site was the same) by 0.010 eV (0.5%), and more held layers by 0.02 eV (0.8%), where the percentages are of those energies' mean size.", "method": "Plane-wave PAW DFT in our DFT code. rev-vdW-DF2 made the structures and vibrations, from starts that learned potentials proposed, and r²SCAN+rVV10, optB88-vdW and RPBE are single points on those structures. optB88-vdW is close kin to rev-vdW-DF2, so their agreement shows little, and RPBE has no dispersion, so it binds large fragments too weakly. A star marks what is adsorbed. Each fragment is alone in its cell on a clean face, where a film that grows is crowded and rough. Energies are electronic, with no zero-point energy unless they say so. The slab is W64, with its lowest 32 atoms held, in a cell of 1.14 nm² by 22.5 Å, with a dipole correction. Its k-mesh is 3×3 for structures and 3×3 for energies, which are extrapolated from a Gaussian smearing of 0.2 eV. Each energy had a search for lower electronic states. rev-vdW-DF2's also tested for a magnet, and the other methods have spin only where it found one. Wavenumbers are with the slab held still, so by the reduced mass the stretch of a bond to one of its atoms is too low, by up to about half where that atom is much the lighter. Reactants and products are each at their lowest found, and apart, from runs that aren't among those timed here. Atoms count as bonded within 1.22 times the sum of their covalent radii plus 0.1 Å, and hollows of different stacking aren't told apart.", "search": "The learned potential PET-MAD began 18 scans and 40 guesses with the bonds half made, and refined the lowest, which it also tried at 24 other places. Another learned potential climbed from 32 copies of the lowest tops. DFT tried 4 of the lowest paths, and a lower one may exist. Moves between sites and conformers are taken to be faster than the step. One calculator jumped between all these structures, which is the likely cause of any warning on its trajectory's energy.", "known_errors": ["Against 15 barriers of small molecules on Ru, Rh, Ir and NiAl, derived from measurements (three are those of functionals that match molecular beams, one of them RPBE), the mean absolute error was 0.41 eV (46% of the mean size) in rev-vdW-DF2, 0.50 (55%) in r²SCAN+rVV10, 0.35 (39%) in optB88-vdW and 0.16 (18%) in RPBE. On average rev-vdW-DF2 put the 7 from the gas 0.56 eV (77%) too low, the 5 splittings on the surface 0.29 eV (31%) too low and the 3 recombinations 0.28 eV (22%) too high. In rev-vdW-DF2, 29 differences between them of over 0.2 eV (0.87 on average) were 58% off, and 86% had the right sign. So rev-vdW-DF2 missed our pass mark (0.2 eV and 25%, with differences under 50% off and 85% right in sign). RPBE met it. Trends between faces are barely tested. No measured case had a halogen, a precursor or a large ligand, or was on Mo or a silicide.", "A random 162 steps were searched again on PET-MAD alone, about three times as hard and from another seed. In rev-vdW-DF2 its top was over 0.1 eV lower (about 14% of a typical barrier) in 24, and that much higher in 11. Only 10 of the lower ones were converged saddles that lead to the products, and those were at most 0.5 eV lower.", "As a test of the program alone, VASP made r²SCAN+rVV10 single points on the same structures for 1099 steps of smaller fragments without spin. Its barriers differed from our DFT code's by a mean 0.004 eV (0.6% of their mean size), and by at most 0.03."], "outcome": "The top is a saddle that was converged on DFT's forces, with a negative curvature along its mode. DFT relaxations from its two sides gave the structures before and after it. Those could stop at 0.05 eV/Å, so either may be a shelf and no true minimum.", "top_above_the_reactants_eV": {"rev-vdW-DF2": 1.72, "r²SCAN+rVV10": 1.8, "optB88-vdW": 1.75, "RPBE": 1.89, "range": "0.17 eV, 9% of their mean size (0.08 eV without RPBE)"}, "reaction_energy_eV": {"rev-vdW-DF2": 0.04, "r²SCAN+rVV10": -0.14, "optB88-vdW": 0.16, "RPBE": 0.34, "range": "0.48 eV, 282% of their mean size (0.30 eV without RPBE)", "signs": "differ"}, "rates": {"about": "By transition-state theory, at kT/h over the highest in free energy of the top and the two sides, with no tunnelling, diffusion or count of equivalent paths. Where two fragments meet, a constant is per site, and is to be multiplied by both coverages. The adsorbate's atoms vibrate harmonically on a rigid slab, with imaginary modes and those under 50 cm⁻¹ raised to that, which understates the entropy of what is loosely bound.", "°C": [200, 300, 400], "forward": {"rev-vdW-DF2_zero_point_change_to_the_top_eV": -0.09, "rev-vdW-DF2_prefactor_over_the_top_at_300_°C_per_s": "6.3e+12", "log10_rate_constant_per_s": {"rev-vdW-DF2": [-4.6, -1.5, 0.7], "r²SCAN+rVV10": [-5.5, -2.3, 0.0], "optB88-vdW": [-4.9, -1.7, 0.5], "RPBE": [-6.5, -3.0, -0.6], "range": [1.9, 1.5, 1.3], "range_without_RPBE": [0.9, 0.8, 0.7]}}, "backward": {"rev-vdW-DF2_zero_point_change_to_the_top_eV": 0.01, "rev-vdW-DF2_prefactor_over_the_top_at_300_°C_per_s": "7.6e+13", "log10_rate_constant_per_s": {"rev-vdW-DF2": [-4.1, -0.9, 1.3], "r²SCAN+rVV10": [-7.0, -3.3, -0.7], "optB88-vdW": [-3.2, -0.1, 2.0], "RPBE": [-2.8, 0.2, 2.3], "range": [4.2, 3.5, 3.0], "range_without_RPBE": [3.8, 3.2, 2.7]}}}, "in_rev-vdW-DF2": {"apart": {"CH3C*": "C to 4 W", "CH3*": "C to 3 W", "C*": "C to 5 W"}, "along_the_path": {"before": {"eV_against_the_top_on_the_structures_mesh": -1.7, "parting_C1–C2_Å": 1.52, "bonded": "C to 4 W"}, "top": {"eV_against_the_top_on_the_structures_mesh": 0.0, "parting_C1–C2_Å": 2.13, "bonded": "C to 4 W; C to 1 W"}, "after": {"eV_against_the_top_on_the_structures_mesh": -1.59, "parting_C1–C2_Å": 3.62, "bonded": "C to 5 W; C to 3 W"}}, "at_the_top": {"bonds_to_the_slab_Å": {"C1–W(s)": [2.03, 2.03, 2.16, 2.27], "C2–W(s)": [2.38]}, "own_bonds_Å": {"C2–H3": 1.12, "C2–H4": 1.09, "C2–H5": 1.09}, "bader_charge_e": -1.34, "bader_charges_e": {"C1": -1.19, "C2": -0.26, "H3": 0.03, "H4": 0.04, "H5": 0.04}, "work_function_eV": {"clean": 5.02, "with_it": 4.8}, "d_band_centre_of_the_bonded_atoms_when_clean_eV": 0.0, "largest_move_of_a_slab_atom_Å": 0.31, "wavenumbers_cm-1": "510i 27 125 204 299 489 598 705 758 1104 1307 1390 2801 3025 3094", "structure_Å": "C1 0.00 0.00 0.72; C2 -1.08 0.77 2.39; H3 -2.00 1.40 2.49; H4 -1.26 -0.20 2.85; H5 -0.23 1.29 2.84; W(s) -1.05 -1.59 -0.01; W(s) -1.70 1.20 0.13; W(s) 1.77 -1.25 0.04; W(s) 1.15 1.52 0.00"}}, "run_times": ["a search for a fragment's poses with the learned potential PET-MAD (69 atoms): 272 s on 16 vCPUs (Intel Xeon).", "a search for a step's saddles with the learned potential PET-MAD (69 atoms): 368 s on 16 vCPUs (AMD EPYC).", "rev-vdW-DF2 search for a saddle and its ends in our DFT code, with the learned potential PET-MAD choosing the steps, 2 runs (69 atoms): 1,470 to 1,699 s each on 16 vCPUs (AMD EPYC, Intel Xeon).", "rev-vdW-DF2 relaxation of a slab in our DFT code (64 atoms): 78 s on 16 vCPUs (Intel Xeon).", "rev-vdW-DF2 single point on a slab in our DFT code, with a search for lower electronic states, 3 runs (64 to 69 atoms): 35 to 337 s each on 16 vCPUs (AMD EPYC).", "r²SCAN+rVV10 single point on a slab in our DFT code, with a search for lower electronic states, 2 runs (64 to 69 atoms): 196 to 337 s each on 16 vCPUs (Intel Xeon).", "optB88-vdW single point on a slab in our DFT code, with a search for lower electronic states, 2 runs (64 to 69 atoms): 56 to 75 s each on 16 vCPUs (AMD EPYC).", "RPBE single point on a slab in our DFT code, with a search for lower electronic states, 2 runs (64 to 69 atoms): 36 to 45 s each on 16 vCPUs (AMD EPYC).", "searches for saddles and their ends with a learned potential, and not DFT (69 atoms): 38 s on one shared H100.", "rev-vdW-DF2 force constants of an adsorbate by finite differences in our DFT code (69 atoms): 702 s on 16 vCPUs (AMD EPYC)."]}